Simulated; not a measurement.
{"fragment": "Nb(CH3)3Cl2", "formula": "NbC3H9Cl2", "covered_by": "Cl*, 12 in the cell, or 7.8 a nm²", "face": "NbSi₂(10-12)", "about": "Part of a network of reactions for the thermal atomic layer deposition of NbSi2 on itself. The slab was cut from the crystal at rev-vdW-DF2's lattice (a = 4.810, c = 6.607 Å), and is 7.6 Å thick, with its lowest 52% of atoms held and Si outermost. In rev-vdW-DF2 it had the lowest surface energy, by only 1 to 3%, of 24 endings of 6 low-index faces that aren't polar, each in its smallest cell, at chemical potentials midway between those of the film's equilibria with its two neighbouring solids. In rev-vdW-DF2's tests of this slab with Cl, CO and an adatom, a finer k-mesh than the energies' moved an energy of adsorption by up to 0.006 eV (0.5%), a wider cell (where the site was the same) by 0.01 eV (1.0%), and more held layers by 0.03 eV (2.5%), where the percentages are of those energies' mean size.", "method": "Plane-wave PAW DFT in our DFT code. rev-vdW-DF2 made the structures and vibrations, from starts that learned potentials proposed, and r²SCAN+rVV10, optB88-vdW and RPBE are single points on those structures. optB88-vdW is close kin to rev-vdW-DF2, so their agreement shows little. RPBE has no dispersion, so it binds large fragments too weakly, to the slab and to each other. A star marks what is adsorbed. Energies are electronic, with no zero-point energy unless they say so. PET-MAD ran with D3 dispersion. The slab is Nb27Si60, with its lowest 45 atoms held, in a cell of 1.53 nm² by 27.5 Å, with a dipole correction. Its k-mesh is 2×2 shifted for structures and 3×3 shifted for energies, which are extrapolated from a Gaussian smearing of 0.2 eV. Each energy had a search for lower electronic states. rev-vdW-DF2's also tested for a magnet, and the other methods have spin only where it found one. In a bond or a structure the slab's atoms are marked (s) and the layer's (l), and z is from the slab's highest atom under the layer alone. Atoms count as bonded within 1.22 times the sum of their covalent radii plus 0.1 Å, and hollows of different stacking aren't told apart. Wavenumbers are with the slab held still, so by the reduced mass the stretch of a bond to one of its atoms is too low, by up to about half where that atom is much the lighter. The layer is held still too, so the stretch of a heavy atom's bond to one of its light atoms can be several times too low. The layer's copies are spectators, and whatever the equation names is added to them. Every structure has that same count, which stay whole on the slab but are arranged anew, and its energy is taken against the layer alone, as its own search arranged it, which needn't be the lowest way. What is added can squeeze the spectators into the rest of a small cell, which can cost more than on a wide face at this coverage. Only a metal atom that is added, bare or in a complex, may bond to spectators, and not if one of its ligands is their like. Any other bond to one counts as another species, and so as another step. Whether such a layer would form, or last at a process's temperature, isn't tested here.", "the_layer_alone_in_rev-vdW-DF2": {"copies_by_their_bonds": {"Cl to 1 Nb and 1 Si": 6, "Cl to 1 Si": 5, "Cl to 1 Nb": 1}, "it_rebuilds_the_face": "It moves atoms of the slab by up to about 1.1 Å."}, "known_errors": ["Against 9 binding energies of H, O and small molecules on Ru, Rh and Ir, derived from measurements, the mean absolute error was 0.33 eV (29% of the mean size) in rev-vdW-DF2, 0.49 (43%) in r²SCAN+rVV10, 0.33 (29%) in optB88-vdW and 0.29 (25%) in RPBE. In rev-vdW-DF2, all of them were too strong. RPBE's error is mostly that of NH₃ and two alkanes, which it binds too weakly or not at all. In rev-vdW-DF2, 7 differences between them of over 0.2 eV (0.61 on average) were 25% off, and 100% had the right sign. So rev-vdW-DF2 missed our pass mark (0.2 eV and 25%, with differences under 50% off and 85% right in sign). Trends between faces are barely tested. No measured case had a halogen, a precursor or a large ligand, or was on Mo or a compound.", "In all 26 whole reactions that were checked against tabulated enthalpies (of metal halides, carbonyls and RuO₄), all four methods put the way from the gaseous precursor to the film too far uphill, by a mean 1.6 to 1.9 eV a molecule (47% to 57% of the mean size). Their spread doesn't show this error, and how it's shared among the steps is unknown.", "That check is of clean faces. Among spectators only two values were checked, water's binding among O on Ru and CO's barrier to burning among O on Rh (with 0.44 of a layer, against the measured 0.5), and the mean absolute error was 0.18 eV (20% of the mean size) in rev-vdW-DF2, 0.33 (37%) in r²SCAN+rVV10, 0.18 (21%) in optB88-vdW and 0.27 (30%) in RPBE. These are too few for a pass.", "A lower arrangement may exist. A fragment that is no step's reactant has seldom had such a start.", "Of 161 random states and tops on covered faces, a search twice as long from another seed found one lower by over 0.1 eV for 29 (18%), by 1.12 eV at most, and only a higher one for 25. It found one for 1 of the 2 that had none.", "In 14 random cases with no spin in the narrower cells, VASP's r²SCAN+rVV10 gave the saddles' heights over their two ends within 0.008 eV of this program's on average (1.0% of their mean size), and 0.04 eV at worst."], "search": "The learned potential PET-MAD relaxed 112 starts, and then 64 changes to the lowest. The starts brought the free molecule down onto the layer or into a hole in it, or took its poses from the clean face, so a lower form may lie behind a barrier. Some were set aside, as it bonded to a spectator (7 starts); one of the slab's atoms left its site (1 start). Another learned potential relaxed the lowest again. DFT relaxed 5 of the proposed structures.", "reaction": "Nb(CH3)3Cl2(g) → Nb(CH3)3Cl2*", "its_energy_eV": {"covered": {"rev-vdW-DF2": -0.47, "r²SCAN+rVV10": -0.52, "optB88-vdW": -0.66, "RPBE": 0.3, "range": "0.96 eV, 197% of their mean size (0.19 eV without RPBE)", "signs": "differ, but only by RPBE's"}, "clean": {"rev-vdW-DF2": -1.72, "r²SCAN+rVV10": -1.68, "optB88-vdW": -1.56, "RPBE": 0.41}}, "rise_from_the_clean_face_eV": {"rev-vdW-DF2": 1.24, "r²SCAN+rVV10": 1.16, "optB88-vdW": 0.91, "RPBE": -0.11, "range": "1.35 eV, 158% of their mean size (0.33 eV without RPBE)", "signs": "differ, but only by RPBE's"}, "in_rev-vdW-DF2": {"bonded": "it lies clear of the slab", "bonded_on_the_clean_face": "Nb to 3 Nb and 3 Si; C to 1 Si; C to 1 Nb; H to 1 Nb; Cl to 1 Nb (×2)", "bonds_to_the_slab_Å": "none, and the nearest contact is 3.65 Å", "own_bonds_Å": {"Nb1–C2": 2.16, "Nb1–C6": 2.15, "Nb1–C10": 2.15, "Nb1–Cl14": 2.33, "Nb1–Cl15": 2.33}, "bader_charge_e": 0.01, "bader_charges_e": {"Nb1": 2.1, "C2": -0.4, "C6": -0.4, "C10": -0.41, "Cl14": -0.54, "Cl15": -0.54}, "work_function_eV": {"the_layer_alone": 5.55, "with_it": 5.46}, "wavenumbers_cm-1": "18 22 27 34 35 56 71 83 98 123 139 179 191 198 212 229 324 369 486 497 505 513 615 621 654 663 666 1126 1136 1147 1363 1366 1371 1372 1378 1379 2913 2924 2929 2995 3005 3010 3034 3038 3045", "to_the_nearest_spectators_Å": ["H3–Cl(l) 2.97", "H11–Cl(l) 3.01", "C2–Cl(l) 3.39"], "structure_Å": "Nb1 0.00 0.00 4.87; C2 0.94 1.16 3.30; H3 1.49 0.48 2.62; H4 1.66 1.83 3.80; H5 0.20 1.76 2.74; C6 -0.08 0.83 6.85; H7 0.77 0.50 7.46; H8 -1.03 0.52 7.32; H9 -0.07 1.93 6.76; C10 -0.94 -1.90 4.51; H11 -1.37 -1.92 3.49; H12 -0.24 -2.74 4.62; H13 -1.76 -2.00 5.24; Cl14 2.07 -0.99 5.26; Cl15 -2.04 1.03 4.40; Cl(l) 3.94 -0.70 1.44; Cl(l) -3.46 -2.66 1.45; Cl(l) 2.14 3.15 0.84"}, "notes": ["Nb(CH3)3Cl2* is bound differently on the clean face (Nb to 3 Nb and 3 Si; C to 1 Si; C to 1 Nb; H to 1 Nb; Cl to 1 Nb (×2)), so the two faces' values are of unlike states."], "doubts": ["Some of these results are doubtful; see the notes after them."], "notes_on_the_results": {"doubts": ["Nb(CH3)3Cl2*, with the layer, moves an atom of the slab by about 1.07 Å, so it doesn't simply lie on the face as that was cut.", "In rev-vdW-DF2 1 of 5 starts of Nb(CH3)3Cl2* didn't stay as they were. The lowest of those moved an atom of the surface by 2.0 Å, 1.33 eV above the given state."]}, "run_times": ["a search for a fragment's layers with the learned potential PET-MAD (107 atoms): 3,596 s on 16 vCPUs (AMD EPYC).", "anneals by molecular dynamics, and relaxations with a learned potential, and not DFT (99 atoms): 92 s on one shared H100.", "relaxations with a learned potential, and not DFT, 2 runs (99 to 114 atoms): 1 to 2 s each on one shared H100.", "rev-vdW-DF2 relaxation of a slab in our DFT code, 9 runs (99 to 114 atoms): 76 to 617 s each on 16 vCPUs (AMD EPYC, Intel Xeon).", "rev-vdW-DF2 single point on a slab in our DFT code, with a search for lower electronic states, 4 runs (99 to 114 atoms): 33 to 578 s each on 16 vCPUs (AMD EPYC, Intel Xeon).", "a search for a fragment's poses with the learned potential PET-MAD (102 atoms): 1,352 s on 16 vCPUs (AMD EPYC).", "a search for a fragment's poses among spectators with the learned potential PET-MAD (114 atoms): 1,114 s on 16 vCPUs (AMD EPYC).", "r²SCAN+rVV10 single point on a slab in our DFT code, with a search for lower electronic states, 2 runs (99 to 114 atoms): 190 to 432 s each on 16 vCPUs (AMD EPYC, Intel Xeon).", "optB88-vdW single point on a slab in our DFT code, with a search for lower electronic states, 2 runs (99 to 114 atoms): 75 to 150 s each on 16 vCPUs (AMD EPYC, Intel Xeon).", "RPBE single point on a slab in our DFT code, with a search for lower electronic states, 2 runs (99 to 114 atoms): 75 to 134 s each on 16 vCPUs (AMD EPYC, Intel Xeon).", "rev-vdW-DF2 force constants of an adsorbate by finite differences in our DFT code, 3 runs (114 atoms): 570 to 629 s each on 16 vCPUs (AMD EPYC).", "rev-vdW-DF2 relaxation with a molecule's height held in our DFT code, with the learned potential PET-MAD choosing the steps (114 atoms): 233 s on 16 vCPUs (AMD EPYC)."]}